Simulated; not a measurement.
{"formula": "MgHfPtCu", "space_group": "F-43m", "property": "orbital make-up of the electronic states", "method": {"name": "r²SCAN, with Löwdin's projections of the states", "program": "our DFT code", "known_error": "In our tests on 61 crystals, our DFT code and VASP agreed within 0.05 eV on a centre and 1 point on a share nine times in ten, but another choice of orbitals often changes a share by 10 to 60% of itself, and typically moves a centre by 0.1 eV, or by 0.3 for an early metal's d and 0.7 for a metal's p."}, "notes": ["Our DFT code projects the states on free atoms' orbitals, made orthogonal by Löwdin's method, and our own script averages over energy, so counts and shares are approximate.", "A shell's centre is the mean energy of the middle 80% of its filled states, over all its element's atoms, and its marks are the means around their 10% and 90% points. Its count includes its share of the bonds, so a formally empty shell has one too.", "Energies are from the Fermi level, and states are counted down to −12 eV, or −17 for Hf 5d. A shell may have gaps between its marks, so its centre is a mean and needn't be a level. Weight in a distant band can pull a mark far out, and the centre too.", "Densities of states are of both spins, and are converged to about 5%, except beside narrow peaks and in dips. Those at the Fermi level are averaged over about 0.1 eV, so beside a steep edge they take in its tail.", "The rest of the states lies in shells that aren't named, such as most elements' outer s, or in no orbital, as between the atoms. Most metals' empty p shells aren't projected on, so their neighbours' counts and shares take in part of that weight.", "These states are calculated without spin–orbit coupling, which would split Hf 5d and Pt 5d."], "values": {"filled_shells": {"Hf 5d": {"electrons_per_atom": 3.3, "centre_eV": -2.78, "lower_mark_eV": -5.3, "upper_mark_eV": -0.3}, "Pt 5d": {"electrons_per_atom": 9.0, "centre_eV": -4.0, "lower_mark_eV": -5.1, "upper_mark_eV": -2.5}, "Cu 3d": {"electrons_per_atom": 9.7, "centre_eV": -3.29, "lower_mark_eV": -4.3, "upper_mark_eV": -2.5}}, "states_at_the_fermi_level_per_eV_per_atom": 0.52, "mean_states_per_eV_per_atom_in_ranges_from_the_fermi_level": {"−1.5 to 0 eV": 0.48, "−0.3 to 0 eV": 0.51, "0 to 0.3 eV": 0.55, "0 to 1.5 eV": 0.34}, "shares_at_the_fermi_level_percent": {"Hf 5d": 55, "Pt 5d": 11, "Cu 3d": 8, "the rest": 27}, "states_at_the_fermi_level_per_eV_per_atom_of_its_element": {"Hf 5d": 1.12, "Pt 5d": 0.22, "Cu 3d": 0.16}}, "structure": {"cell": {"a": 6.4}, "sites": [["Mg", "4a", 0, 0, 0], ["Hf", "4b", 0.5, 0.5, 0.5], ["Pt", "4c", 0.25, 0.25, 0.25], ["Cu", "4d", 0.75, 0.75, 0.75]], "relaxed_in": "r²SCAN", "starting_structure": "a calculated one from the Alexandria database"}, "ground_state": {"method": "r²SCAN", "program": "our DFT code", "energy_above_hull_meV_per_atom": 33, "magnetic_order": "none"}, "notes_on_the_results": {"notes": ["Within 1.5 eV of the Fermi level the density of states, per eV and atom and averaged over about 0.1 eV, is highest (0.63) at −0.80 eV. It stays above half of that from −1.28 to +0.53 eV. Within 1.5 eV of the Fermi level it is lowest (0.15) at +0.75 eV."]}, "run_times": {"this_property": ["Our DFT code, r²SCAN single point with density of states (4 atoms, 10×10×10 k-mesh, 18×18×18 k-mesh for the density of states): 26 s on 4 vCPUs (AMD EPYC)."]}}